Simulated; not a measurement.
{"formula": "AgCuHgSiS4", "space_group": "I-4", "property": "point defect", "of": {"defect": "Hg on Ag's site"}, "method": {"name": "HSE06 supercell at one k-point, with the atoms held where r²SCAN left them after a search in PBEsol, and corrected for its size", "program": "VASP 6.6.1, with our DFT code for the band gap and the permittivities, and pydefect 0.10.1 for the correction", "known_error": "This sort of defect wasn't checked systematically, but donors' levels deeper than 0.1 eV were 0.3 eV from measured ones on average, and anion vacancies' 0.5 eV."}, "notes": ["Charges from +1 to −1 were calculated, in a supercell of 48 atoms whose images lie 10.3 Å apart. There, at one mean-value k-point, away from Γ, VASP relaxed eleven defect structures with PBEsol, and then, with r²SCAN, the best at each charge that the defect held. A relaxation stops, often at its first step in the second functional, once it is predicted to gain under 4 meV more in the first or 8 meV in the second, and that gain is counted. One that runs out of steps may have up to 50 meV left. The size correction (after Kumagai and Oba) uses a static permittivity of 10.4 to 15.5 by axis.", "Only the nearest neighbours are listed, so longer bonds may be left out.", "A shallow level's depth isn't the hybrid's own, since the model takes its mass and permittivity from the study in r²SCAN.", "The remaining notes are on the crystal's structure and ground state.", "r²SCAN puts Cu's and Ag's filled d levels too high, so such a compound's gap is typically 0.6 to 1.1 eV too narrow, and can close."], "caution": "Some of these results are doubtful; see the notes after them.", "structure": {"cell": {"a": 5.574, "c": 10.657}, "sites": [["Ag", "2a", 0, 0, 0], ["Cu", "2b", 0, 0, 0.5], ["Hg", "2c", 0, 0.5, 0.25], ["Si", "2d", 0, 0.5, 0.75], ["S", "8g", 0.197, 0.2662, 0.6277]], "relaxed_in": "r²SCAN", "starting_structure": "a calculated one from the Open Quantum Materials Database"}, "values": {"host_band_gap_eV": 1.46, "stable_charges": [1, 0], "transition_levels": [{"charges": "+1/0", "above_valence_band_eV": 1.45, "below_conduction_band_eV": 0.01, "kind": "shallow donor"}]}, "ground_state": {"method": "r²SCAN", "program": "our DFT code", "energy_above_hull_meV_per_atom": 7, "magnetic_order": "none"}, "notes_on_the_results": {"notes": ["VASP then ran HSE06 on three of the defect's structures and on the perfect cell, with the atoms held. Those are the states that were stable in r²SCAN or might become so, and the hybrid hasn't tested any other charge. The valence-band top is the perfect cell's highest level, moved by r²SCAN's step from its k-point to the true top, and the gap of 1.5 eV is HSE06's by our DFT code. These values leave out spin–orbit coupling, which narrows the ground state's gap by 0.03 eV.", "As the Fermi level rises through the gap, the defect's charge goes from +1 to 0. (+1/0) is shallow: no deeper state of its electron was found, and a hydrogen-like model with a calculated band mass of 0.19 free-electron masses binds it by roughly 0.014 eV. No negative state was found to be stable in the gap (though the crossing (+1/−1) lies only 0.24 eV inside the conduction band).", "Counting from the valence-band top, the study from r²SCAN's energies, in the same gap, has (+1/0) shallow, about 0.014 eV from the conduction-band bottom by a hydrogen-like model.", "At a charge of +1, it has 4 S at 2.56 Å, where Ag had 4 S at 2.53 Å.", "In HSE06 some of the charge is in a band at a charge of 0, so that state is left out.", "At a charge of −1 the extra electrons spread widely from each of the search's usual starting structures that settled in PBEsol, whose conduction band lies too low. So four distorted starting structures were relaxed again at a k-point where that band lies 0.53 eV higher. The lowest structure that kept those electrons localised was relaxed in r²SCAN at the usual k-point, and kept them there too.", "These further numbers aren't settled. A state at a charge of 0 isn't counted, since some of the charge is in a band. If it is counted, then by HSE06's own states, at +1, 0 and −1, (+1/0) lies 0.32 eV inside the conduction band. The energy of so spread an electron depends on the cell. At its one k-point, the perfect crystal's lowest empty level lies 0.57 eV above the conduction-band bottom, and the electron gains up to 0.13 eV by exchange with itself."]}, "run_times": {"this_property": ["Our DFT code, r²SCAN single point (8 atoms, 4×4×4 k-mesh): 6 s on 4 vCPUs (AMD EPYC).", "Our DFT code, HSE06 single point with band energies (8 atoms, 5×5×5 k-mesh, bands at 2 k-points): 60 s on 16 vCPUs (AMD EPYC).", "Our DFT code, r²SCAN single point with band energies (8 atoms, 128 k-points, bands at 4 k-points): 11 s on 4 vCPUs (AMD EPYC).", "Our DFT code, r²SCAN DFPT Γ-point phonons, permittivity and Born charges with their ground state (8 atoms, 245 k-points, 980-point k-mesh for the density and further k-points of its own for the field's response): 62 s on 16 vCPUs (AMD EPYC).", "pydefect, finite-size charge corrections, 13 runs: 2 to 3 s each on 4 vCPUs, summing to 29 s.", "Its runs, timed or not, include those on the perfect crystal, and the semilocal search for the defect's structures."]}}